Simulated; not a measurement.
{"formula": "YAgHgCd", "space_group": "F-43m", "property": "relaxed structure and formation energy", "method": {"name": "r²SCAN", "program": "our DFT code", "known_error": "On alloys and other crystals with few anions or none in our tests, it missed measured formation enthalpies by 0.05 eV per atom and volumes by 1.5% on average. Its competing phases and elements may have used any of our builds. Put on one zero, their energies agreed within 0.13 meV per atom in nine of ten, but about one magnetic run in fifty ended in another state."}, "notes": ["A learned potential took the relaxation's first steps, and DFT finished it. No distortion of lower symmetry was looked for, except any that an order of spins or orbitals brings, so the crystal may be unstable against one.", "The values with spin–orbit coupling rest on a further run, with no atom moved. All the others leave it out. In our tests on six compounds, our DFT code and VASP differed by 0.01 eV per atom on average in the coupling's effect on the formation energy.", "The hull is built from a list of measured and predicted phases of these elements, in the same method. Most of those were relaxed by a learned potential and then loosely by DFT, which in a few left the potential's cell as it was.", "In our tests the cohesive energies of 22 transition metals missed by 0.4 eV per atom on average, and a compound carries its elements' errors in proportion.", "The states at the Fermi level are averaged over about 0.1 eV.", "Our list of phases has no other structure of this formula, so none was compared."], "structure": {"cell": {"a": 7.027}, "sites": [["Y", "4a", 0, 0, 0], ["Ag", "4c", 0.25, 0.25, 0.25], ["Hg", "4d", 0.75, 0.75, 0.75], ["Cd", "4b", 0.5, 0.5, 0.5]], "relaxed_in": "r²SCAN", "before_relaxation": {"source": "a calculated one from the Alexandria database", "space_group": "F-43m", "cell": {"a": 7.087}, "sites": [["Y", "4a", 0, 0, 0], ["Ag", "4c", 0.25, 0.25, 0.25], ["Hg", "4d", 0.75, 0.75, 0.75], ["Cd", "4b", 0.5, 0.5, 0.5]]}}, "values": {"formation_energy_eV_per_atom": -0.385, "energy_above_hull_meV_per_atom": 0, "cohesive_energy_eV_per_atom": 2.52, "band_gap_eV": 0.0, "states_at_fermi_level_per_eV_per_atom": 0.38, "unenhanced_sommerfeld_coefficient_mJ_per_K2_per_mol_of_atoms": 0.89, "density_g_per_cm3": 9.76, "volume_Å3_per_atom": 21.68, "magnetic_order": "none", "formation_energy_with_spin_orbit_eV_per_atom": -0.415, "band_gap_with_spin_orbit_eV": 0.0, "states_at_fermi_level_with_spin_orbit_per_eV_per_atom": 0.42, "dimensions_of_bonding": 3, "is_polar": false, "nearest_neighbours_Å": {"Ag–Cd": 3.04, "Y–Ag": 3.04, "Y–Hg": 3.04}, "neighbours": {"Y": "4 Ag at 3.04 Å, 4 Hg at 3.04 Å and 6 Cd at 3.51 Å", "Ag": "4 Cd at 3.04 Å, 4 Y at 3.04 Å and 6 Hg at 3.51 Å", "Hg": "4 Y at 3.04 Å, 4 Cd at 3.04 Å and 6 Ag at 3.51 Å", "Cd": "4 Ag at 3.04 Å, 4 Hg at 3.04 Å and 6 Y at 3.51 Å"}, "lowest_mixture_of_other_formulas": [{"formula": "YHgCd", "space_group": "P-62m", "share_of_atoms": 0.524, "formation_energy_eV_per_atom": -0.507, "structure_is_from": "OQMD"}, {"formula": "Y14Ag51", "space_group": "P-6", "share_of_atoms": 0.175, "formation_energy_eV_per_atom": -0.239, "structure_is_from": "the Materials Project"}, {"formula": "Ag3Cd", "space_group": "Pm-3m", "share_of_atoms": 0.15, "formation_energy_eV_per_atom": -0.054, "structure_is_from": "the Materials Project"}, {"formula": "YHg2Cd", "space_group": "Fm-3m", "share_of_atoms": 0.15, "formation_energy_eV_per_atom": -0.437, "structure_is_from": "the Materials Project"}], "energy_above_that_mixture_meV_per_atom": -3}, "notes_on_the_results": {"notes": ["The formation energy is relative to hcp Y (ferromagnetic in r²SCAN, unlike the real metal; the moments lower that metal by about 40 meV per Y atom), fcc Ag, solid Hg and hcp Cd.", "The relaxed crystal is itself among the listed phases, one from Alexandria.", "No lower state came from starting with parallel or opposed spins."]}, "run_times": {"relaxation_and_ground_state": ["The learned potential PET-MAD, first guess at the structure, which DFT may not use (4 atoms): 14 s on 4 vCPUs (AMD EPYC).", "Our DFT code, r²SCAN single point, 9 runs: from 4 s (4 atoms, 7×7×7 k-mesh, light settings) to 28 s (8 atoms, 216 k-points, spin-polarised, light settings) on 4 vCPUs (Intel Xeon), summing to 84 s.", "Our DFT code, r²SCAN relaxation, 2 runs (4 atoms): 10 s (432 k-points, 4 steps) and 15 s (14×14×14 k-mesh, 3 steps) on 4 vCPUs (Intel Xeon).", "Our DFT code, r²SCAN single point with band energies (4 atoms, 8×8×8 k-mesh, bands at 96 k-points): 10 s on 4 vCPUs (Intel Xeon).", "Our DFT code, r²SCAN single point with density of states (4 atoms, 12×12×12 k-mesh): 12 s on 4 vCPUs (Intel Xeon).", "Our DFT code, r²SCAN+SOC single point with density of states (4 atoms, 12×12×12 k-mesh): 15 s on 16 vCPUs (Intel Xeon).", "Together these used 14 vCPU-minutes."]}}